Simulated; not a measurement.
{"formula": "C10H15NO3", "space_group": "P2_1", "property": "effective masses", "method": {"name": "r²SCAN+rVV10 without spin–orbit coupling or phonons, as the bare bands' conductivity masses, averaged over each edge's carriers at 300 K", "program": "The DFT code and BoltzTraP2 26.3.1"}, "notes": ["A carrier's mass is the harmonic mean over directions.", "The distance to the next band is the least at one k-point, among the states within 0.1 eV of the edge.", "Values are capped at 50 mₑ. A heavier mass is only rough, and the interpolation's noise can make it far too light.", "Coordinates of k are in the reciprocal axes of the conventional cell.", "The remaining notes are on the crystal's structure and ground state.", "In a crystal of molecules, the gap in r²SCAN+rVV10 was typically 35 to 45% narrower than by G₀W₀ in our tests."], "structure": {"cell": {"a": 6.128, "b": 6.233, "c": 11.685, "beta": 99.11}, "sites": [["C", "2a", 0.0056, 0, 0.2183], ["C", "2a", 0.0383, 0.1605, 0.4017], ["C", "2a", 0.0513, 0.3347, 0.311], ["C", "2a", 0.0972, 0.8692, 0.1274], ["C", "2a", 0.1156, 0.9614, 0.3432], ["C", "2a", 0.3495, 0.8839, 0.1433], ["C", "2a", 0.369, 0.9577, 0.3548], ["C", "2a", 0.4587, 0.7175, 0.0737], ["C", "2a", 0.4768, 0.1303, 0.7227], ["C", "2a", 0.4842, 0.0315, 0.8416], ["H", "2a", 0.0029, 0.8313, 0.959], ["H", "2a", 0.0569, 0.8123, 0.3767], ["H", "2a", 0.0513, 0.701, 0.1391], ["H", "2a", 0.0841, 0.9489, 0.6926], ["H", "2a", 0.132, 0.6405, 0.5829], ["H", "2a", 0.144, 0.195, 0.4838], ["H", "2a", 0.1727, 0.4679, 0.7893], ["H", "2a", 0.209, 0.4194, 0.3268], ["H", "2a", 0.3298, 0.9498, 0.8495], ["H", "2a", 0.3482, 0.6699, -0.0046], ["H", "2a", 0.3945, 0.0485, 0.1244], ["H", "2a", 0.3851, 0.4097, 0.1495], ["H", "2a", 0.4333, 0.1211, 0.3501], ["H", "2a", 0.4415, 0.8897, 0.438], ["H", "2a", 0.391, 0.2844, 0.9513], ["O", "2a", -0.0009, 0.9436, 0.0166], ["O", "2a", 0.037, 0.2254, 0.2], ["O", "2a", 0.4124, 0.0432, 0.6291], ["N", "2a", 0.4376, 0.8307, 0.2632]], "relaxed_in": "r²SCAN+rVV10", "starting_structure": "a measured one from the Crystallography Open Database"}, "values": {"electron_mass_mₑ": 6.0, "electron_masses_by_direction_mₑ": {"along b": 2.1, "at 9° from the normal to the ab plane": "over 50", "at 9° from a": "over 50"}, "electron_density_of_states_mass_mₑ": 8.3, "effective_density_of_conduction_states_at_300_K_per_cm3": 6e+20, "conduction_bottom_at": "zone-boundary point k = (0.5, 0, 0)", "distance_to_the_next_conduction_band_eV": 0.05, "hole_mass_mₑ": 8.7, "hole_masses_by_direction_mₑ": {"along a": 3.5, "along b": 26, "normal to the ab plane": "over 50"}, "hole_density_of_states_mass_mₑ": 8.7, "effective_density_of_valence_states_at_300_K_per_cm3": 6.5e+20, "valence_top_at": "zone-boundary point k = (0.5, 0, 0)", "distance_to_the_next_valence_band_eV": 0.0}, "ground_state": {"method": "r²SCAN+rVV10", "program": "dft", "energy_above_hull_meV_per_atom": 148, "magnetic_order": "none"}, "notes_on_the_results": {"notes": ["Electrons, whose edge lies at the zone-boundary point k = (0.5, 0, 0): 2.14 mₑ along b, 60 at 9° from the normal to the ab plane and 62 at 9° from a, with a harmonic mean of 5.99. Their density-of-states mass, with all bands and valleys, is 8.26 mₑ. At the edge's own wavevector, the next band lies 0.10 eV higher. Among the states within 0.1 eV of the edge, that vertical distance falls to about 0.05 eV.", "Holes, whose edge lies at the zone-boundary point k = (0.5, 0, 0): 3.45 mₑ along a, 26.0 along b and 65 normal to the ab plane, with a harmonic mean of 8.74. Their density-of-states mass, with all bands and valleys, is 8.73 mₑ. At the edge's own wavevector, the next band lies 0.05 eV lower. Among the states within 0.1 eV of the edge, that vertical distance falls to zero.", "The remaining notes are on the crystal's structure and ground state.", "Its volume ends 7% smaller than in the measured structure from which it began. The calculation leaves out thermal and zero-point expansion."], "on_the_method": {"known_error": "We have no test on crystals of molecules or on bands as narrow as its electrons' and holes', whose masses depend strongly on the functional, and whose real carriers often hop as small polarons."}}, "run_times": {"this_property": ["r²SCAN+rVV10 single point with band energies, 4 runs (58 atoms, 24 k-points): from 31 s (bands at 45 k-points) to 1.7 min (bands at 320 k-points) on 16 vCPUs (Intel Xeon), summing to 4.3 min.", "BoltzTraP2, band interpolation and Boltzmann transport (58 atoms, 5 bands, 293 irreducible k-points): 2 s on 4 vCPUs (AMD EPYC).", "Together these used 69 vCPU-minutes."]}}